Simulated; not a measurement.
{"formula": "K3YF6", "space_group": "P2_1/c", "property": "relaxed structure and ground state", "method": {"name": "BEEF-vdW", "program": "VASP 6.6.1", "in_general": "The crystal is relaxed with density functional theory in VASP, a plane-wave PAW code, using BEEF-vdW, a nonlocal van der Waals functional that was trained on molecules, solids and surfaces, with spin. DFT starts from a learned potential's guess (PET-MAD or PET-OMat) where that lies near the starting structure, and from the starting structure too where the guess goes far. A few collinear magnetic orders are tried wherever a moment survives, and the relaxation keeps the starting symmetry unless such an order lowers it. All this is at 0 K, for perfectly ordered crystals, without zero-point energy, spin–orbit coupling or a Hubbard U. VASP gives the energies, forces and stresses, and our own optimiser moves the atoms and the cell, with the stress corrected for the finite cutoff."}, "values": {"volume_Å3_per_atom": 20.03, "density_g_per_cm3": 2.65, "formation_energy_eV_per_atom": -3.496, "band_gap_eV": 6.43, "least_direct_gap_eV": 6.5, "magnetic_order": "none"}, "structure": {"cell": {"a": 6.458, "b": 6.716, "c": 11.194, "beta": 124.4}, "sites": [["K", "2a", 0, 0, 0], ["K", "4e", 0.2283, 0.0516, 0.7445], ["Y", "2d", 0.5, 0, 0.5], ["F", "4e", 0.174, 0.1774, 0.4504], ["F", "4e", 0.2587, 0.7325, 0.4267], ["F", "4e", 0.3947, 0.0602, 0.2786]], "relaxed_in": "BEEF-vdW", "starting_structure": "a calculated one from the Materials Project", "before_relaxation": {"space_group": "P2_1/c", "cell": {"a": 6.282, "b": 6.567, "c": 10.779, "beta": 124.17}, "sites": [["K", "2a", 0, 0, 0], ["K", "4e", 0.2237, 0.0563, 0.7431], ["Y", "2d", 0.5, 0, 0.5], ["F", "4e", 0.1695, 0.1776, 0.4501], ["F", "4e", 0.252, 0.7318, 0.4235], ["F", "4e", 0.3944, 0.0634, 0.2741]]}}, "notes_on_the_results": {"notes": ["Relaxed K₃YF₆: space group P2_1/c, 20 atoms in the primitive cell, 20.03 Å³ per atom, 2.65 g/cm³", "Neighbours: K1 has 6 F (2 at 2.64, 2 at 2.72 and 2 at 2.73 Å) [KF₆ octahedron, angles 83 to 97°]. K2 has 8 F at 2.70 to 3.50 Å [1 more F at 3.95 Å]. Y has 6 F (2 at 2.20 and 4 at 2.21 Å) [YF₆ octahedron]. F1 has 1 Y at 2.20 Å and 4 K (2 at 2.64 to 2.73 and 2 at 3.11 to 3.22 Å). F2 has 1 Y at 2.21 Å and 4 K (3 at 2.72 to 2.98 and 1 at 3.50 Å). F3 has 1 Y at 2.21 Å and 3 K (1 at 2.70, 1 at 2.72 and 1 at 2.76 Å). The shortest K–K distance is 3.77 Å and K–Y 3.83 Å.", "Formation energy: −3.496 eV per atom, from bcc K (space group Im-3m), hcp Y (space group P6_3/mmc) and F₂ molecules.", "Magnetism: no moments survive from a start with parallel spins.", "Band gap (BEEF-vdW): 6.43 eV, indirect, from the zone-boundary point k = (0.5, 0, 0) to Γ. The least direct gap is 6.50 eV, at Γ. Here k is in the reciprocal axes of the conventional cell."]}, "run_times": {"this_calculation": ["VASP, BEEF-vdW single point, 2 runs (20 atoms): 1.7 min (18 k-points, spin-polarised, light settings) and 3.4 min (60 k-points) on 32 vCPUs.", "The learned potential PET-OMat, finite-difference Hessian to precondition DFT's relaxation (20 atoms): 11 s on 4 vCPUs (AMD EPYC).", "VASP, BEEF-vdW relaxation (20 atoms, 18 k-points, 3 steps): 3.1 min on 32 vCPUs (AMD EPYC).", "VASP, BEEF-vdW single point with band energies (20 atoms, 24 k-points, bands at 115 k-points): 5.5 min on 32 vCPUs (Intel Xeon).", "Together these used 7.3 vCPU-hours."]}}